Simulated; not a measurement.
{"material": "amorphous SiO₂/largely crystalline HfO₂ with an oxide layer of 50% Pr and 50% W", "family": "dipole layers between amorphous silica and largely crystalline hafnia", "design": {"dopant": "Pr", "codopant": "W", "share": 50}, "added_cations_1e14_per_cm2": {"Pr": 3.63, "W": 3.63}, "method": "Learned potentials made this structure. NEP89 quenched the two films, and PET-MAD relaxed them, and then, with every mass set to 25 u, melted the middle of the stack at 5000 K, held it at 3200 K for 4.5 ps, cooled it to 1400 K in 9 ps and then to 100 K, and relaxed it. r²SCAN in our DFT code at 500 eV (PAW, Γ point, dipole correction) then relaxed it for up to 12 steps, towards 0.12 eV/Å. Atoms tagged 0 stayed where the potentials put them, and those tagged 2 moved as one body. The undoped stacks' and crystalline oxides' values were calculated beforehand in our DFT code, with the same PAW files. A threshold shift is the vacuum step of a blank, which is the same stack with a layer of HfO₂, less this stack's. The learned potential is poor for open 4f shells, so it melted La in place of Pr, and only the DFT relaxation tells the two apart. There Pr is trivalent, with its 4f electrons held in the core, so their levels are left out of the gap.", "check_against_measurements": "This method missed its check: for six elements, differences between mean shifts were 0.32 V off, where 0.25 was allowed and predicting no change gives 0.44. That supports a large change's direction, and not its size. The other quantities are unchecked. No measured shift was compared for Pr. No measured shift was compared for W.", "limits": "There is no silicon channel, gate metal or fixed charge, and the layer was put at the interface by hand. The potentials have no explicit long-range electrostatics. PET-MAD's energies favour large dipoles more than r²SCAN's do, so it probably exaggerates differences between layers. The slab's free faces can set its gap. The melt's height is fixed by an assumed volume for each oxide, which the added thickness mostly repeats.", "note": "This is one small glass. Its step scatters from glass to glass by 0.6 to 1.2 V, depending on the layer, so only the mean of many is a prediction. A state's shares are as our DFT code divides it among the atoms, and another division would give other shares.", "caution": "Some of these results are doubtful; see the notes after them.", "zero_of_the_shifts": "The blank only adds HfO₂ to HfO₂, which should shift nothing, yet its vacuum step lies 0.26 ± 0.05 V from that of the stack with no layer, for an unknown cause. So the zero of these shifts is unsure by about that much, and those from the blank were mostly more negative than the measured ones.", "threshold_shift_of_all_cells_V": {"mean": -0.408, "standard_error": 0.081, "cells": 127, "mean_from_the_stack_with_no_layer": -0.145}, "r2SCAN": {"vacuum_step_hafnia_less_silica_eV": -0.871, "slab_gap_eV": 3.072, "highest_filled_state_shares": {"O": 0.95, "Si": 0.0, "Hf": 0.05, "W": 0.0, "Pr": 0.0}, "lowest_empty_state_shares": {"O": 0.42, "Si": 0.02, "Hf": 0.0, "W": 0.56, "Pr": 0.01}, "threshold_shift_V": -0.649, "largest_force_left_eV_per_angstrom": 0.609, "dopants": {"Pr": {"effective_coordination_number": 5.82, "oxygen_bond_angstrom": 2.444, "share_of_its_oxygens_on_Si": 0.3, "share_of_its_oxygens_on_Hf": 0.52}, "W": {"effective_coordination_number": 3.98, "oxygen_bond_angstrom": 1.791, "share_of_its_oxygens_on_Si": 0.29, "share_of_its_oxygens_on_Hf": 0.24}}, "Si_O_Si_bridges": 42, "oxygens_on_one_Si": 12, "O_O_bonds": 0}, "structure_from_the_learned_potentials": {"cell_angstrom": [10.5, 10.5, 30.0], "elements": "O Si O Si O O O Si O O Si Si O O Si Si O Si O Si O O O O O O Si O O Si Si O Si O O O O O O O O O Si O Si Si Si Si O O O O O O O O Si Si O O O O Si Si O O Si O O O O Si O O Hf O Hf O O O O O O O Hf Hf O Hf O O O O O O O O O O O Hf O Hf O O O Hf Hf O Hf O Hf O O O O Hf O O O O O Hf Hf Hf O Hf O Hf O O O O O Hf Hf O Hf Hf Hf O Hf O Hf O O W O O W O O O O O O O Pr O O O O O O Pr O O Pr W W Pr", "tags": "10011010111001110001011000111001110010000001100101111000100010110011111012112111111111122212211122222221211122212221212122211111222121122221112211111111111111111111111111", "positions_angstrom": [[5.586, 1.314, 12.174], [8.084, 5.656, 6.492], [2.458, 1.23, 7.688], [0.398, 1.147, 12.163], [3.963, 5.99, 9.791], [4.621, 7.228, 5.397], [2.514, 3.018, 9.74], [8.967, 0.831, 7.076], [3.755, 7.167, 12.108], [5.416, 8.112, 10.243], [3.266, 3.322, 11.128], [7.81, 8.662, 6.694], [7.625, 8.585, 8.327], [8.421, 6.969, 10.55], [2.984, 6.179, 11.073], [6.446, 9.062, 9.386], [8.011, 5.58, 8.12], [2.859, 3.557, 5.659], [8.404, 7.239, 6.165], [8.527, 8.492, 11.138], [5.014, 1.647, 7.135], [8.489, 8.519, 12.798], [9.34, 0.634, 12.626], [6.356, 9.006, 6.062], [0.539, 3.223, 7.857], [4.599, 8.04, 7.86], [6.101, 2.565, 11.213], [9.352, 4.555, 10.145], [5.821, 8.357, 12.89], [5.016, 5.669, 5.811], [3.93, 6.607, 8.287], [7.359, 9.516, 10.659], [1.218, 7.382, 9.087], [2.628, 4.72, 11.733], [9.648, 1.973, 6.128], [4.716, 5.544, 7.389], [0.642, 0.847, 10.571], [10.43, 6.488, 8.844], [6.643, 5.344, 5.727], [5.637, 10.237, 8.65], [2.336, 6.854, 8.044], [2.965, 3.714, 7.271], [6.07, 1.26, 8.282], [7.406, 3.175, 11.841], [4.717, 8.401, 11.676], [10.417, 3.417, 6.338], [4.815, 8.59, 6.331], [2.17, 10.426, 14.366], [9.85, 0.458, 8.371], [9.85, 9.219, 10.672], [4.001, 3.41, 15.206], [0.465, 2.662, 12.667], [1.687, 7.009, 10.605], [3.967, 4.629, 5.064], [7.546, 1.38, 7.635], [0.984, 8.976, 8.936], [4.11, 0.748, 12.458], [3.644, 0.997, 6.546], [3.87, 9.921, 6.116], [9.304, 4.615, 6.107], [4.844, 3.616, 11.135], [1.226, 3.705, 5.356], [9.024, 5.884, 9.371], [5.175, 3.114, 16.23], [8.76, 9.914, 6.289], [3.258, 1.998, 5.3], [0.086, 10.168, 9.577], [3.982, 9.838, 11.625], [6.143, 2.074, 9.658], [7.33, 0.518, 14.608], [3.077, 1.971, 12.045], [2.073, 2.758, 8.223], [10.428, 7.226, 15.916], [3.204, 8.972, 23.114], [6.842, 4.584, 18.783], [0.208, 9.986, 20.489], [1.452, 7.858, 23.4], [1.541, 7.327, 21.217], [1.322, 2.351, 21.307], [2.482, 5.252, 17.848], [3.715, 0.333, 13.981], [8.564, 7.832, 21.261], [5.028, 2.449, 21.306], [5.123, 1.616, 16.862], [3.184, 1.981, 20.75], [3.374, 6.254, 20.739], [8.259, 0.187, 20.447], [10.202, 10.445, 24.502], [8.451, 4.043, 24.928], [4.95, 4.042, 24.936], [7.165, 8.326, 19.022], [8.454, 1.237, 24.877], [1.454, 9.297, 24.926], [4.888, 7.588, 21.338], [9.913, 10.199, 15.176], [8.042, 5.633, 20.074], [10.201, 8.973, 23.113], [8.451, 9.295, 24.928], [4.951, 6.485, 24.879], [3.203, 5.192, 24.504], [10.199, 1.195, 22.918], [3.204, 10.442, 24.505], [1.449, 6.487, 24.871], [2.411, 6.0, 15.311], [1.448, 1.238, 24.875], [10.04, 1.396, 20.788], [10.093, 6.324, 20.698], [0.237, 4.754, 19.83], [6.702, 10.443, 24.505], [3.204, 3.723, 23.114], [8.45, 2.607, 23.402], [2.049, 8.824, 14.685], [6.698, 3.724, 23.115], [3.204, 1.196, 22.922], [4.952, 9.294, 24.932], [3.896, 0.364, 18.173], [6.696, 6.446, 22.923], [5.603, 6.756, 15.234], [6.699, 8.974, 23.112], [3.034, 2.215, 18.75], [10.202, 6.445, 22.918], [8.45, 7.858, 23.402], [6.7, 5.192, 24.506], [1.746, 8.962, 19.675], [8.458, 2.538, 21.322], [0.329, 0.907, 17.219], [9.279, 10.112, 17.809], [9.01, 9.092, 19.494], [1.455, 4.045, 24.928], [3.203, 6.446, 22.921], [4.955, 1.236, 24.881], [1.684, 0.953, 15.505], [8.453, 6.484, 24.872], [1.603, 3.802, 18.723], [6.699, 7.142, 20.588], [10.203, 3.721, 23.113], [4.952, 7.856, 23.403], [1.454, 2.607, 23.401], [10.203, 5.193, 24.501], [3.144, 7.568, 19.199], [6.731, 1.494, 20.642], [8.279, 4.7, 17.263], [4.951, 2.606, 23.405], [6.7, 1.198, 22.921], [5.621, 0.433, 19.258], [6.789, 7.393, 14.143], [10.458, 7.683, 19.241], [6.977, 2.743, 19.124], [8.4, 3.461, 15.988], [7.718, 8.554, 15.194], [7.658, 5.986, 13.59], [3.085, 10.486, 20.145], [0.147, 1.894, 18.953], [8.891, 1.891, 16.603], [5.424, 4.37, 17.258], [0.934, 3.006, 16.867], [1.809, 3.468, 14.85], [2.974, 4.324, 20.402], [6.709, 3.207, 15.391], [4.718, 9.342, 17.163], [1.316, 0.099, 12.995], [0.472, 6.361, 13.327], [5.412, 5.857, 19.524], [6.824, 10.233, 17.138], [1.787, 10.089, 17.924], [9.56, 3.978, 14.775], [4.068, 6.61, 17.249], [8.664, 10.1, 13.987], [1.17, 7.151, 14.746], [9.227, 4.416, 12.303]]}, "structure_after_r2SCAN": {"cell_angstrom": [10.5, 10.5, 30.0], "elements": "O Si O Si O O O Si O O Si Si O O Si Si O Si O Si O O O O O O Si O O Si Si O Si O O O O O O O O O Si O Si Si Si Si O O O O O O O O Si Si O O O O Si Si O O Si O O O O Si O O Hf O Hf O O O O O O O Hf Hf O Hf O O O O O O O O O O O Hf O Hf O O O Hf Hf O Hf O Hf O O O O Hf O O O O O Hf Hf Hf O Hf O Hf O O O O O Hf Hf O Hf Hf Hf O Hf O Hf O O W O O W O O O O O O O Pr O O O O O O Pr O O Pr W W Pr", "tags": "10011010111001110001011000111001110010000001100101111000100010110011111012112111111111122212211122222221211122212221212122211111222121122221112211111111111111111111111111", "positions_angstrom": [[5.582, 1.265, 12.141], [8.084, 5.656, 6.492], [2.458, 1.23, 7.688], [0.378, 1.153, 12.168], [3.963, 5.962, 9.774], [4.621, 7.228, 5.397], [2.504, 2.995, 9.737], [8.967, 0.831, 7.076], [3.752, 7.101, 12.097], [5.43, 8.072, 10.243], [3.242, 3.276, 11.141], [7.81, 8.662, 6.694], [7.625, 8.585, 8.327], [8.386, 6.941, 10.507], [2.977, 6.134, 11.052], [6.438, 9.052, 9.388], [8.011, 5.58, 8.12], [2.859, 3.557, 5.659], [8.404, 7.239, 6.165], [8.513, 8.444, 11.093], [5.014, 1.647, 7.135], [8.509, 8.429, 12.745], [9.317, 0.616, 12.619], [6.356, 9.006, 6.062], [0.539, 3.223, 7.857], [4.599, 8.04, 7.86], [6.084, 2.543, 11.215], [9.368, 4.534, 10.164], [5.8, 8.233, 12.93], [5.016, 5.669, 5.811], [3.93, 6.607, 8.287], [7.347, 9.497, 10.665], [1.215, 7.381, 9.088], [2.603, 4.686, 11.704], [9.648, 1.973, 6.128], [4.716, 5.544, 7.389], [0.633, 0.812, 10.588], [10.43, 6.488, 8.844], [6.643, 5.344, 5.727], [5.637, 10.237, 8.65], [2.336, 6.854, 8.044], [2.965, 3.714, 7.271], [6.07, 1.26, 8.282], [7.389, 3.144, 11.836], [4.727, 8.33, 11.686], [10.417, 3.417, 6.338], [4.815, 8.59, 6.331], [2.183, 10.323, 14.356], [9.85, 0.458, 8.371], [9.826, 9.191, 10.636], [4.002, 3.077, 15.159], [0.462, 2.674, 12.618], [1.698, 7.003, 10.598], [3.967, 4.629, 5.064], [7.546, 1.38, 7.635], [0.984, 8.976, 8.936], [4.114, 0.69, 12.433], [3.644, 0.997, 6.546], [3.87, 9.921, 6.116], [9.304, 4.615, 6.107], [4.818, 3.582, 11.157], [1.226, 3.705, 5.356], [9.034, 5.848, 9.379], [5.209, 2.695, 16.118], [8.76, 9.914, 6.289], [3.258, 1.998, 5.3], [0.077, 10.157, 9.575], [3.996, 9.769, 11.617], [6.127, 2.077, 9.649], [7.197, 0.246, 14.445], [3.068, 1.886, 11.994], [2.073, 2.758, 8.223], [10.636, 7.051, 15.974], [3.02, 8.514, 23.004], [6.758, 4.157, 18.719], [0.035, 9.482, 20.339], [1.268, 7.4, 23.289], [1.358, 6.908, 21.098], [1.224, 1.828, 21.161], [2.154, 4.234, 17.21], [3.707, 0.252, 13.949], [8.377, 7.393, 21.168], [4.76, 1.915, 21.192], [5.035, 1.206, 16.759], [3.016, 1.102, 20.661], [3.16, 5.901, 20.621], [8.066, -0.24, 20.25], [10.018, 9.987, 24.392], [8.267, 3.585, 24.818], [4.766, 3.584, 24.826], [6.958, 7.912, 18.939], [8.27, 0.779, 24.767], [1.27, 8.839, 24.816], [4.697, 7.213, 21.213], [9.874, 9.996, 15.104], [7.872, 5.183, 20.085], [10.017, 8.515, 23.003], [8.266, 8.837, 24.818], [4.767, 6.027, 24.769], [3.019, 4.734, 24.394], [10.015, 0.737, 22.808], [3.02, 9.984, 24.395], [1.265, 6.029, 24.761], [2.447, 5.797, 15.051], [1.264, 0.78, 24.765], [9.862, 0.885, 20.688], [9.867, 5.817, 20.61], [-0.029, 4.242, 19.721], [6.518, 9.985, 24.394], [3.02, 3.265, 23.003], [8.266, 2.149, 23.292], [2.044, 8.701, 14.527], [6.514, 3.266, 23.005], [3.02, 0.738, 22.812], [4.768, 8.836, 24.822], [3.697, -0.104, 17.91], [6.512, 5.988, 22.812], [5.502, 6.501, 15.312], [6.515, 8.516, 23.002], [2.762, 1.66, 18.729], [10.017, 5.987, 22.808], [8.266, 7.4, 23.292], [6.516, 4.734, 24.396], [1.478, 8.383, 19.378], [8.29, 2.05, 21.226], [0.046, 0.401, 17.091], [9.152, 9.518, 17.706], [8.814, 8.592, 19.411], [1.27, 3.587, 24.818], [3.019, 5.988, 22.811], [4.771, 0.778, 24.771], [1.745, 0.722, 15.628], [8.269, 6.026, 24.762], [1.339, 3.212, 18.71], [6.491, 6.725, 20.484], [10.019, 3.263, 23.003], [4.768, 7.398, 23.293], [1.269, 2.149, 23.291], [10.019, 4.735, 24.391], [2.818, 6.917, 18.903], [6.518, 1.039, 20.541], [8.268, 4.244, 17.324], [4.767, 2.148, 23.295], [6.516, 0.74, 22.811], [5.341, 0.037, 19.173], [6.656, 7.192, 14.211], [10.214, 7.129, 19.12], [6.798, 2.323, 19.087], [8.57, 2.938, 16.12], [7.633, 8.345, 15.198], [7.595, 5.872, 13.579], [2.92, 9.736, 19.962], [0.014, 1.39, 18.87], [8.508, 1.201, 16.682], [5.334, 3.925, 17.219], [0.105, 2.572, 16.71], [1.72, 3.257, 15.084], [2.675, 4.135, 20.009], [6.811, 2.828, 15.532], [4.577, 8.958, 16.97], [1.274, 0.134, 13.054], [0.316, 6.331, 13.293], [5.285, 5.44, 19.401], [6.72, 9.893, 17.103], [1.584, 9.604, 17.745], [9.402, 3.55, 14.672], [3.85, 5.805, 17.11], [8.625, 9.973, 13.872], [1.201, 7.024, 14.646], [9.2, 4.36, 12.362]]}, "notes_on_the_results": {"known_limit": "Where our DFT code holds a lanthanide's 4f shell in the core, it uses pslibrary's PAW files with an added f projector. That projector was set by agreement with VASP, so a repeat in VASP isn't wholly independent. "}, "run_times": ["melt and quench of 2 cells with the learned potential PET-MAD, 64 runs (170 atoms): 2,576 to 5,684 s each on 4 vCPUs (AMD EPYC, Intel Xeon).", "r²SCAN relaxation in our DFT code, 128 runs (170 atoms): 158 to 1,750 s each on 16 vCPUs (AMD EPYC, Intel Xeon).", "HSE06 single point in our DFT code, 4 runs (170 atoms): 580 to 999 s each on 16 vCPUs (AMD EPYC, Intel Xeon)."]}